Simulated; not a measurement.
{"formula": "Y8BTe4Se3", "space_group": "R-3m", "property": "electric field gradients and quadrupole couplings", "method": {"name": "r²SCAN+rVV10", "program": "dft", "known_error": "In our tests on 74 crystals, 83 quadrupole couplings of various elements lay typically 10% from the measured ones, and within 25% four times in five, though small ones can be far off."}, "notes": ["The gradients are for atoms at rest. Vzz is the tensor's principal value of largest size. A coupling is the size of eQVzz/h, for the isotope's tabulated quadrupole moment Q (Stone, IAEA, INDC(NDS)-0833, 2021). A site's number counts its element's sites in the structure's order.", "Spin–orbit coupling is left out, which can move the gradients at and beside Te. In our tests it moved some heavy elements' by next to nothing, and Bi's in Bi₂Se₃ by over half."], "caution": "Some of these results are doubtful; see the notes after them.", "values": {"sites": {"Y1": {"Vzz_1e21_V_per_m2": 0.72, "asymmetry": 0.0}, "Y2": {"Vzz_1e21_V_per_m2": -5.1, "asymmetry": 0.02}, "B": {"Vzz_1e21_V_per_m2": -0.02}, "Te1": {"Vzz_1e21_V_per_m2": 5.5, "asymmetry": 0.0}, "Te2": {"Vzz_1e21_V_per_m2": 6.03, "asymmetry": 0.95}, "Se": {"Vzz_1e21_V_per_m2": -1.95, "asymmetry": 0.21}}}, "structure": {"cell": {"a": 8.275, "c": 20.935}, "sites": [["Y", "6c", 0, 0, 0.2598], ["Y", "18h", 0.152, 0.848, 0.0692], ["B", "3a", 0, 0, 0], ["Te", "3b", 0, 0, 0.5], ["Te", "9d", 0.5, 0, 0.5], ["Se", "9e", 0.5, 0, 0]], "relaxed_in": "r²SCAN+rVV10", "starting_structure": "a calculated one from the Alexandria database"}, "ground_state": {"method": "r²SCAN+rVV10", "program": "dft", "energy_above_hull_meV_per_atom": 5, "magnetic_order": "none"}, "notes_on_the_results": {"notes": ["By Löwdin's projections, B's p orbital along the axis of Vzz holds 0.96 electrons, and the two across it 0.95 each on average. These counts move charge from anions to cations, so they compare only between sites with like neighbours, and to about 0.03 electron. In our tests an imbalance of under 0.2 electron followed the gradient poorly.", "At Y1, Y2, Te1, Te2 and Se, a coarser mesh of k-points may change the gradient by up to a quarter, or by 0.04 × 10²¹ V/m² where it is small.", "At B the asymmetry comes out as 0.00, with Vzz along c, and 11B's coupling and highest NQR line as 0.022 and 0.011 MHz. Only Vzz is given as a value, and it shows only that the gradient is near zero, since in a metal so small a one may be mostly the k-mesh's noise.", "Where the asymmetry is near 1, Vzz's sign and axis say little."]}, "run_times": {"this_property": ["r²SCAN+rVV10 single point with electric field gradients, 2 runs (16 atoms): 11 s (448 k-points) and 19 s (6×6×6 k-mesh) on 16 vCPUs (AMD EPYC).", "r²SCAN+rVV10 single point (16 atoms, 8×8×8 k-mesh): 31 s on 16 vCPUs (AMD EPYC).", "Together these used 16 vCPU-minutes."]}}